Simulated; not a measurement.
{"formula": "C17H11FN4O3S2", "space_group": "P-1", "property": "electric field gradients and quadrupole couplings", "method": {"name": "r²SCAN+rVV10", "program": "dft", "known_error": "In our tests on 74 crystals, 83 quadrupole couplings of various elements lay typically 10% from the measured ones, and within 25% four times in five, though small ones can be far off."}, "notes": ["The gradients are for atoms at rest. Vzz is the tensor's principal value of largest size. A coupling is the size of eQVzz/h, for the isotope's tabulated quadrupole moment Q (Stone, IAEA, INDC(NDS)-0833, 2021). A site's number counts its element's sites in the structure's order.", "Our tests had no ²H, and no ¹⁴N in a molecule. Where water or a CH₃, NH₃ or NH₄ group turns, a measured coupling is an average, and can be far smaller."], "caution": "Some of these results are doubtful; see the notes after them.", "structure": {"cell": {"a": 7.116, "b": 8.556, "c": 15.122, "alpha": 69.86, "beta": 86.28, "gamma": 72.41}, "sites": [["C", "2i", 0.0184, 0.169, 0.3413], ["C", "2i", 0.0012, 0.8444, 0.8602], ["C", "2i", 0.0753, 0.6643, 0.9038], ["C", "2i", 0.0722, 0.9544, 0.8893], ["C", "2i", 0.1687, 0.0749, 0.2111], ["C", "2i", 0.2153, 0.5941, 0.9777], ["C", "2i", 0.2109, 0.8865, 0.9639], ["C", "2i", 0.2142, 0.7979, 0.542], ["C", "2i", 0.2767, 0.7075, 1.0076], ["C", "2i", 0.3138, 0.2374, 0.2791], ["C", "2i", 0.3026, 0.6665, 0.4149], ["C", "2i", 0.3554, 0.2289, 0.6129], ["C", "2i", 0.3435, 0.7569, 0.4693], ["C", "2i", 0.3995, 0.3199, 0.6652], ["C", "2i", 0.4729, 0.2003, 0.2126], ["C", "2i", 0.4315, 0.6271, 0.3475], ["C", "2i", 0.484, 0.1918, 0.5455], ["H", "2i", 0.025, 0.577, 0.8803], ["H", "2i", 0.0177, 0.0945, 0.8546], ["H", "2i", 0.1762, 0.9396, 0.2508], ["H", "2i", 0.1699, 0.6261, 0.4245], ["H", "2i", 0.2238, 0.1873, 0.6256], ["H", "2i", 0.2743, 0.4542, 1.012], ["H", "2i", 0.2645, 0.9703, 0.9888], ["H", "2i", 0.403, 0.5548, 0.3064], ["H", "2i", 0.3884, 0.8745, 0.7463], ["H", "2i", 0.4499, 0.1253, 0.5025], ["H", "2i", 0.4914, 0.3232, 0.1647], ["O", "2i", 0.111, 0.3188, 0.7441], ["O", "2i", 0.2984, 0.4506, 0.7775], ["O", "2i", 0.3136, 0.3183, 0.3313], ["N", "2i", 0.1099, 0.9162, 0.653], ["N", "2i", 0.1645, 0.166, 0.2775], ["N", "2i", 0.261, 0.365, 0.7343], ["N", "2i", 0.2418, 0.8965, 0.5865], ["S", "2i", 0.0118, 0.7208, 0.5794], ["S", "2i", 0.4029, 0.0786, 0.1502], ["F", "2i", 0.4053, 0.6411, 0.0825]], "relaxed_in": "r²SCAN+rVV10", "starting_structure": "a measured one from the Crystallography Open Database"}, "values": {"sites": {"C1": {"Vzz_1e21_V_per_m2": -1.11, "asymmetry": 0.28}, "C2": {"Vzz_1e21_V_per_m2": 1.89, "asymmetry": 0.9}, "C3": {"Vzz_1e21_V_per_m2": 2.95, "asymmetry": 0.06}, "C4": {"Vzz_1e21_V_per_m2": 2.91, "asymmetry": 0.05}, "C5": {"Vzz_1e21_V_per_m2": 3.13, "asymmetry": 0.88}, "C6": {"Vzz_1e21_V_per_m2": 2.31, "asymmetry": 0.2}, "C7": {"Vzz_1e21_V_per_m2": 2.25, "asymmetry": 0.21}, "C8": {"Vzz_1e21_V_per_m2": -2.1, "asymmetry": 0.05}, "C9": {"Vzz_1e21_V_per_m2": -4.4, "asymmetry": 0.8}, "C10": {"Vzz_1e21_V_per_m2": 3.26, "asymmetry": 0.85}, "C11": {"Vzz_1e21_V_per_m2": 2.71, "asymmetry": 0.14}, "C12": {"Vzz_1e21_V_per_m2": 3.37, "asymmetry": 0.25}, "C13": {"Vzz_1e21_V_per_m2": 2.69, "asymmetry": 0.6}, "C14": {"Vzz_1e21_V_per_m2": -3.11, "asymmetry": 0.57}, "C15": {"Vzz_1e21_V_per_m2": 2.55, "asymmetry": 0.55}, "C16": {"Vzz_1e21_V_per_m2": 3.58, "asymmetry": 0.32}, "C17": {"Vzz_1e21_V_per_m2": 3.23, "asymmetry": 0.28}, "H1": {"Vzz_1e21_V_per_m2": 2.86, "asymmetry": 0.07, "isotope": "2H", "quadrupole_coupling_size_MHz": 0.198, "highest_NQR_line_MHz": 0.152}, "H2": {"Vzz_1e21_V_per_m2": 2.82, "asymmetry": 0.08, "isotope": "2H", "quadrupole_coupling_size_MHz": 0.195, "highest_NQR_line_MHz": 0.15}, "H3": {"Vzz_1e21_V_per_m2": 2.62, "asymmetry": 0.07, "isotope": "2H", "quadrupole_coupling_size_MHz": 0.181, "highest_NQR_line_MHz": 0.139}, "H4": {"Vzz_1e21_V_per_m2": 2.85, "asymmetry": 0.08, "isotope": "2H", "quadrupole_coupling_size_MHz": 0.197, "highest_NQR_line_MHz": 0.152}, "H5": {"Vzz_1e21_V_per_m2": 2.82, "asymmetry": 0.03, "isotope": "2H", "quadrupole_coupling_size_MHz": 0.195, "highest_NQR_line_MHz": 0.147}, "H6": {"Vzz_1e21_V_per_m2": 2.84, "asymmetry": 0.07, "isotope": "2H", "quadrupole_coupling_size_MHz": 0.196, "highest_NQR_line_MHz": 0.15}, "H7": {"Vzz_1e21_V_per_m2": 2.89, "asymmetry": 0.06, "isotope": "2H", "quadrupole_coupling_size_MHz": 0.2, "highest_NQR_line_MHz": 0.153}, "H8": {"Vzz_1e21_V_per_m2": 2.79, "asymmetry": 0.04, "isotope": "2H", "quadrupole_coupling_size_MHz": 0.192, "highest_NQR_line_MHz": 0.146}, "H9": {"Vzz_1e21_V_per_m2": 2.62, "asymmetry": 0.04, "isotope": "2H", "quadrupole_coupling_size_MHz": 0.181, "highest_NQR_line_MHz": 0.137}, "H10": {"Vzz_1e21_V_per_m2": 2.9, "asymmetry": 0.04, "isotope": "2H", "quadrupole_coupling_size_MHz": 0.201, "highest_NQR_line_MHz": 0.153}, "H11": {"Vzz_1e21_V_per_m2": 2.67, "asymmetry": 0.04, "isotope": "2H", "quadrupole_coupling_size_MHz": 0.185, "highest_NQR_line_MHz": 0.14}, "O1": {"Vzz_1e21_V_per_m2": -22.1, "asymmetry": 0.68, "isotope": "17O", "quadrupole_coupling_size_MHz": 13.7, "highest_NQR_line_MHz": 3.81}, "O2": {"Vzz_1e21_V_per_m2": -22.5, "asymmetry": 0.63, "isotope": "17O", "quadrupole_coupling_size_MHz": 13.9, "highest_NQR_line_MHz": 3.91}, "O3": {"Vzz_1e21_V_per_m2": -13.9, "asymmetry": 0.12, "isotope": "17O", "quadrupole_coupling_size_MHz": 8.59, "highest_NQR_line_MHz": 2.57}, "N1": {"Vzz_1e21_V_per_m2": -8.33, "asymmetry": 0.6, "Vzz_axis": "at 48° to its shortest bond (to C)", "isotope": "14N", "quadrupole_coupling_size_MHz": 4.12, "highest_NQR_line_MHz": 3.71}, "N2": {"Vzz_1e21_V_per_m2": -8.09, "asymmetry": 0.23, "Vzz_axis": "at 89° to its shortest bond (to C)", "isotope": "14N", "quadrupole_coupling_size_MHz": 4.0, "highest_NQR_line_MHz": 3.23}, "N3": {"Vzz_1e21_V_per_m2": -2.37, "asymmetry": 0.06, "Vzz_axis": "at 61° to its shortest bond (to O)", "isotope": "14N", "quadrupole_coupling_size_MHz": 1.17, "highest_NQR_line_MHz": 0.897}, "N4": {"Vzz_1e21_V_per_m2": -9.54, "asymmetry": 0.31, "Vzz_axis": "at 46° to its shortest bond (to C)", "isotope": "14N", "quadrupole_coupling_size_MHz": 4.72, "highest_NQR_line_MHz": 3.9}, "S1": {"Vzz_1e21_V_per_m2": 16.1, "asymmetry": 0.69, "isotope": "33S", "quadrupole_coupling_size_MHz": 26.9, "highest_NQR_line_MHz": 14.5}, "S2": {"Vzz_1e21_V_per_m2": -28.9, "asymmetry": 0.6, "isotope": "33S", "quadrupole_coupling_size_MHz": 48.5, "highest_NQR_line_MHz": 25.7}, "F": {"Vzz_1e21_V_per_m2": 27.2, "asymmetry": 0.17}}}, "ground_state": {"method": "r²SCAN+rVV10", "program": "dft", "energy_above_hull_meV_per_atom": 365, "magnetic_order": "none"}, "notes_on_the_results": {"notes": ["By Löwdin's projections, N1's p orbital along the axis of Vzz holds 1.53 electrons, and the two across it 1.13 each on average; N2's p orbital along the axis of Vzz holds 1.55 electrons, and the two across it 1.18 each on average; N4's p orbital along the axis of Vzz holds 1.55 electrons, and the two across it 1.10 each on average. These counts move charge from anions to cations, so they compare only between sites with like neighbours, and to about 0.03 electron. In our tests such counts followed large changes of a gradient, but not always those of about 10%.", "Where the asymmetry is near 1, Vzz's sign and axis say little.", "The remaining notes are on the crystal's structure and ground state.", "Its volume ends 6% smaller and its cell's b ends 6% shorter than in the measured structure from which it began. The calculation leaves out thermal and zero-point expansion.", "In our tests on crystals of molecules, so narrow a gap in r²SCAN+rVV10 was typically 25 to 40% narrower than HSE06's, which may itself be too narrow."]}, "run_times": {"this_property": ["r²SCAN+rVV10 single point with electric field gradients (76 atoms, 60 k-points): 57 s on 16 vCPUs (Intel Xeon).", "r²SCAN+rVV10 single point (76 atoms, 60 k-points): 1.8 min on 16 vCPUs (Intel Xeon).", "Together these used 44 vCPU-minutes."]}}